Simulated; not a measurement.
{"formula": "CaAsS3", "space_group": "P2_1/c", "property": "refractive index and optical absorption", "method": {"name": "r²SCAN by independent particles, moved to HSE06's gap, without excitons, local fields, phonons or spin–orbit coupling", "program": "dft", "known_error": "In our tests on 54 crystals with direct gaps over 1.2 eV, it missed the refractive index measured below the gap by 3% on average, while Abbe numbers were about a quarter too high, and absorption near the edge was often only half the measured."}, "notes": ["The onsets share the error of HSE06's gap. In our tests on 150 semiconductors to which it gave 1 to 4 eV, HSE06 missed the measured gap by 0.3 eV on average, and was up to about 1 eV too narrow in ionic ones.", "The remaining notes are on the crystal's structure and ground state.", "The gap in r²SCAN is typically 20 to 30% too narrow, by our tests."], "values": {"refractive_index_at_long_wavelengths": 2.39, "electronic_permittivity": 5.71, "refractive_index_at_589_nm": 2.53, "refractive_index_at_589_nm_by_polarisation": {"along b": 2.5, "at 8° from a": 2.52, "nearly perpendicular to the ab plane": 2.57}, "birefringence_at_long_wavelengths": 0.059, "birefringence_at_589_nm": 0.069, "abbe_number": 12, "onset_of_direct_absorption_at_1_per_μm_eV": 3.32, "onset_above_band_gap_eV": 0.13, "onset_of_direct_absorption_at_10_per_μm_eV": 3.47, "direct_absorption_at_589_nm_per_μm": 0, "efficiency_of_an_ideal_solar_cell_0.5_μm_thick_by_direct_absorption_percent": 2.0}, "structure": {"cell": {"a": 6.731, "b": 7.373, "c": 11.407, "beta": 123.82}, "sites": [["Ca", "4e", 0.2137, 0.1201, 0.2565], ["As", "4e", 0.1474, 0.6151, 0.0712], ["S", "4e", 0.0791, 0.1813, 0.9255], ["S", "4e", 0.2822, 0.7032, 0.9485], ["S", "4e", 0.406, 0.0152, 0.767]], "relaxed_in": "r²SCAN", "starting_structure": "a calculated one from the Alexandria database"}, "ground_state": {"method": "r²SCAN", "program": "dft", "energy_above_hull_meV_per_atom": 53, "magnetic_order": "none"}, "notes_on_the_results": {"notes": ["Every transition is moved up by 0.69 eV, which makes the least direct gap 3.32 eV, as in HSE06. The band gap in HSE06 is 3.19 eV, and without phonons nothing is absorbed between the two.", "The transition across r²SCAN's least direct gap, at Γ, is weak: its Kane energy 2|p|²/m is 0.20 eV, as a mean over polarisations. The first transition at that point whose mean Kane energy is 1 eV or more lies 1.13 eV higher.", "Some polarisation reaches 1 per μm at 3.32 eV, and at 3.42 eV all of them do, a spread of 0.10 eV. The first polarisation lies along b and the last at 20° from c, 90° apart.", "Up to 10 eV, the mean ε₂, smoothed, has peaks of 3.9 at 3.6 eV, 7.6 at 5.5 eV, 9.0 at 7.1 eV and 6.9 at 8.4 eV.", "Sunlight (AM1.5G) offers 1.1 mA/cm² above the band gap of 3.19 eV, of which a film 500 nm thick on a mirror, with no reflection at its front, absorbs 0.8 by direct transitions. With only the radiative loss of a perfect absorber with that gap, a film's efficiency would be 2.0%."]}, "run_times": {"this_property": ["HSE06 single point with band energies (20 atoms, 24 k-points, bands at 6 k-points): 39 s on 16 vCPUs (AMD EPYC).", "r²SCAN single point with independent-particle optics, 2 runs (20 atoms, 36 k-points): 29 s (1 k-point for the optics, 59 empty bands) and 9.8 min (107 empty bands) on 4 vCPUs (AMD EPYC).", "Together these used 52 vCPU-minutes."]}}